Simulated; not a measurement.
{"formula": "MnAu14Sb", "space_group": "Amm2", "property": "orbital make-up of the electronic states", "method": {"name": "r²SCAN, with Löwdin's projections of the states", "program": "our DFT code", "known_error": "In our tests on 61 crystals, our DFT code and VASP agreed within 0.05 eV on a centre and 1 point on a share nine times in ten, but another choice of orbitals often changes a share by 10 to 60% of itself, and typically moves a centre by 0.1 eV, or by 0.3 for an early metal's d and 0.7 for a metal's p."}, "notes": ["Our DFT code projects the states on free atoms' orbitals, made orthogonal by Löwdin's method, and our own script averages over energy, so counts and shares are approximate.", "A shell's centre is the mean energy of the middle 80% of its filled states, over all its element's atoms, and its marks are the means around their 10% and 90% points. Its count includes its share of the bonds, so a formally empty shell has one too.", "Energies are from the Fermi level, and states are counted down to −12 eV, or −17 for Sb 5s and Sb 5p. A shell may have gaps between its marks, so its centre is a mean and needn't be a level. Weight in a distant band can pull a mark far out, and the centre too.", "Densities of states are of both spins, and are converged to about 5%, except beside narrow peaks and in dips. Those at the Fermi level are averaged over about 0.1 eV, so beside a steep edge they take in its tail.", "These states are calculated without spin–orbit coupling, which would split Au 5d and Sb 5p.", "The remaining notes are on the crystal's structure and ground state.", "r²SCAN can give a metal moments that are too large, or that the real one lacks, and can choose the wrong order."], "caution": "Some of these results are doubtful; see the notes after them.", "values": {"filled_shells": {"Mn 3d": {"electrons_per_atom": 5.5, "centre_eV": -3.69, "lower_mark_eV": -5.5, "upper_mark_eV": -2.1}, "Au 5d": {"electrons_per_atom": 9.8, "centre_eV": -4.38, "lower_mark_eV": -6.4, "upper_mark_eV": -2.4}, "Sb 5s": {"electrons_per_atom": 1.8, "centre_eV": -9.7, "lower_mark_eV": -11.7, "upper_mark_eV": -2.2}, "Sb 5p": {"electrons_per_atom": 3.6, "centre_eV": -4.55, "lower_mark_eV": -7.6, "upper_mark_eV": -0.8}}, "states_at_the_fermi_level_per_eV_per_atom": 0.29, "mean_states_per_eV_per_atom_in_ranges_from_the_fermi_level": {"−1.5 to 0 eV": 0.31, "−0.3 to 0 eV": 0.29, "0 to 0.3 eV": 0.3, "0 to 1.5 eV": 0.33}, "shares_at_the_fermi_level_percent": {"Au 5d": 25, "Sb 5p": 8, "Mn 3d": 7, "Sb 5s": 1, "the rest": 60}, "states_at_the_fermi_level_per_eV_per_atom_of_its_element": {"Mn 3d": 0.31, "Au 5d": 0.082, "Sb 5s": 0.049, "Sb 5p": 0.38}}, "structure": {"cell": {"a": 9.594, "b": 5.863, "c": 10.159}, "sites": [["Mn", "2a", 0, 0, 0], ["Au", "2b", 0.5, 0, 0.1636], ["Au", "2b", 0.5, 0, 0.6658], ["Au", "4c", 0.2444, 0, 0.8339], ["Au", "4c", 0.2568, 0, 0.3301], ["Au", "4d", 0, 0.2481, 0.2511], ["Au", "4e", 0.5, 0.2477, 0.9149], ["Au", "8f", 0.25, 0.2454, 0.0816], ["Sb", "2a", 0, 0, 0.5012]], "relaxed_in": "r²SCAN", "starting_structure": "a calculated one from the Alexandria database"}, "ground_state": {"method": "r²SCAN", "program": "our DFT code", "energy_above_hull_meV_per_atom": 58, "magnetic_order": "antiferromagnetic"}, "notes_on_the_results": {"notes": ["Within 1.5 eV of the Fermi level the density of states, per eV and atom and averaged over about 0.1 eV, is highest (0.43) at the upper end of that range. Within 1.5 eV of the Fermi level it is lowest (0.27) at −0.95 eV.", "The rest of the states lies in shells that aren't named, such as most elements' outer s, or in no orbital, as between the atoms. At the Fermi level it is so large that the named shells are a poor description. Most metals' empty p shells aren't projected on, so their neighbours' counts and shares take in part of that weight."]}, "run_times": {"this_property": ["Our DFT code, r²SCAN single point with density of states (32 atoms, 96 k-points, 539-point k-mesh for the density of states, spin-polarised): 36 min on 16 vCPUs (Intel Xeon)."]}}